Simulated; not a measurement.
{"formula": "Sc5Rh4Ag", "space_group": "P4/mmm", "property": "orbital make-up of the electronic states", "method": {"name": "r²SCAN, with Löwdin's projections of the states", "program": "our DFT code", "known_error": "In our tests on 61 crystals, our DFT code and VASP agreed within 0.05 eV on a centre and 1 point on a share nine times in ten, but another choice of orbitals often changes a share by 10 to 60% of itself, and typically moves a centre by 0.1 eV, or by 0.3 for an early metal's d and 0.7 for a metal's p."}, "notes": ["Our DFT code projects the states on free atoms' orbitals, made orthogonal by Löwdin's method, and our own script averages over energy, so counts and shares are approximate.", "A shell's centre is the mean energy of the middle 80% of its filled states, over all its element's atoms, and its marks are the means around their 10% and 90% points. Its count includes its share of the bonds, so a formally empty shell has one too.", "Energies are from the Fermi level, and states are counted down to −12 eV, or −17 for Sc 3d. A shell may have gaps between its marks, so its centre is a mean and needn't be a level. Weight in a distant band can pull a mark far out, and the centre too.", "Densities of states are of both spins, and are converged to about 5%, except beside narrow peaks and in dips. Those at the Fermi level are averaged over about 0.1 eV, so beside a steep edge they take in its tail.", "The rest of the states lies in shells that aren't named, such as most elements' outer s, or in no orbital, as between the atoms. Most metals' empty p shells aren't projected on, so their neighbours' counts and shares take in part of that weight.", "The d shell of Sc is wide enough to take in part of the neighbours' states, so its weight in the filled states and at the Fermi level can be too high."], "structure": {"cell": {"a": 3.198, "c": 16.856}, "sites": [["Sc", "1a", 0, 0, 0], ["Sc", "2g", 0, 0, 0.1922], ["Sc", "2g", 0, 0, 0.385], ["Rh", "2h", 0.5, 0.5, 0.0963], ["Rh", "2h", 0.5, 0.5, 0.2904], ["Ag", "1d", 0.5, 0.5, 0.5]], "relaxed_in": "r²SCAN", "starting_structure": "a calculated one from the Open Quantum Materials Database"}, "values": {"filled_shells": {"Sc 3d": {"electrons_per_atom": 1.8, "centre_eV": -2.49, "lower_mark_eV": -4.3, "upper_mark_eV": -0.5}, "Rh 4d": {"electrons_per_atom": 8.4, "centre_eV": -2.9, "lower_mark_eV": -4.0, "upper_mark_eV": -1.7}, "Ag 4d": {"electrons_per_atom": 9.8, "centre_eV": -5.42, "lower_mark_eV": -5.9, "upper_mark_eV": -4.6}}, "states_at_the_fermi_level_per_eV_per_atom": 0.38, "mean_states_per_eV_per_atom_in_ranges_from_the_fermi_level": {"−1.5 to 0 eV": 0.43, "−0.3 to 0 eV": 0.39, "0 to 0.3 eV": 0.37, "0 to 1.5 eV": 0.83}, "shares_at_the_fermi_level_percent": {"Sc 3d": 47, "Rh 4d": 21, "Ag 4d": 2, "the rest": 31}, "states_at_the_fermi_level_per_eV_per_atom_of_its_element": {"Sc 3d": 0.36, "Rh 4d": 0.2, "Ag 4d": 0.06}}, "ground_state": {"method": "r²SCAN", "program": "our DFT code", "energy_above_hull_meV_per_atom": 0, "magnetic_order": "none"}, "notes_on_the_results": {"notes": ["Within 1.5 eV of the Fermi level the density of states, per eV and atom and averaged over about 0.1 eV, is highest (1.32) at the upper end of that range. Within 1.5 eV of the Fermi level it is lowest (0.36) at +0.10 eV."]}, "run_times": {"this_property": ["Our DFT code, r²SCAN single point with density of states (10 atoms, 363 k-points, 1,764-point k-mesh for the density of states): 10 s on 16 vCPUs (AMD EPYC)."]}}